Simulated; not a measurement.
{"formula": "Sr6PdAu3", "space_group": "P2_1/m", "property": "Mössbauer parameters", "of": {"nucleus": "197Au"}, "method": {"name": "r²SCAN", "program": "dft", "known_error": "Those of linear gold(I) were 11 to 38% too small, and those of square-planar gold(III) up to 1.9 mm/s off, most of all where the measured one is near zero."}, "notes": ["Spin–orbit coupling is left out, which can move the gradients at and beside Au. In our tests it moved some heavy elements' by next to nothing, and Bi's in Bi₂Se₃ by over half.", "The line was fitted to shifts from −1.47 to +2.45 mm/s, so one outside that range may be further off."], "values": {"sites": {"Au1": {"isomer_shift_mm_per_s": null, "quadrupole_splitting_mm_per_s": -1.5, "Vzz_1e21_V_per_m2": -13.9, "asymmetry": 0.29, "Vzz_axis": "towards a neighbouring Pd"}, "Au2": {"isomer_shift_mm_per_s": null, "quadrupole_splitting_mm_per_s": 2.14, "Vzz_1e21_V_per_m2": 19.7, "asymmetry": 0.36, "Vzz_axis": "at 89° to its shortest bond (to Au)"}, "Au3": {"isomer_shift_mm_per_s": null, "quadrupole_splitting_mm_per_s": -1.5, "Vzz_1e21_V_per_m2": -13.9, "asymmetry": 0.28, "Vzz_axis": "at 54° to its shortest bond (to Sr)"}}}, "structure": {"cell": {"a": 11.748, "b": 4.415, "c": 14.286, "beta": 111.78}, "sites": [["Sr", "2e", 0.0184, 0.25, 0.3909], ["Sr", "2e", 0.0644, 0.25, 0.9068], ["Sr", "2e", 0.3996, 0.25, 0.5843], ["Sr", "2e", 0.6515, 0.25, 0.8974], ["Sr", "2e", 0.6611, 0.25, 0.201], ["Sr", "2e", 0.7436, 0.25, 0.677], ["Pd", "2e", 0.4205, 0.25, 0.2754], ["Au", "2e", 0.1593, 0.25, 0.1505], ["Au", "2e", 0.4106, 0.25, 0.9676], ["Au", "2e", 0.8053, 0.25, 0.4721]], "relaxed_in": "r²SCAN", "starting_structure": "a calculated one from the Alexandria database"}, "ground_state": {"method": "r²SCAN", "program": "dft", "energy_above_hull_meV_per_atom": 58, "magnetic_order": "none"}, "notes_on_the_results": {"notes": ["The parameters are for atoms at rest. Velocities are for the γ ray of 77.3 keV. The splitting has the sign of eQVzz, for the ground level's tabulated quadrupole moment Q of +547 mb (Stone, IAEA, INDC(NDS)-0833, 2021). A site's number counts its element's sites in the structure's order.", "At Au1 the isomer shift comes out as +6.77 mm/s.", "At Au2 the isomer shift comes out as +6.70 mm/s.", "At Au3 the isomer shift comes out as +7.92 mm/s.", "By Löwdin's projections in the DFT code, Au1's d orbitals hold 9.70 electrons, and dxy + dx²−y² − (dxz + dyz)/2 − dz² is 0.00, with z along the axis of Vzz; Au2's d orbitals hold 9.71 electrons, and dxy + dx²−y² − (dxz + dyz)/2 − dz² is +0.01, with z along the axis of Vzz; Au3's d orbitals hold 9.68 electrons, and dxy + dx²−y² − (dxz + dyz)/2 − dz² is 0.00, with z along the axis of Vzz. These counts move charge from anions to cations, so they compare only between sites with like neighbours, and to about 0.03 electron. A positive imbalance makes Vzz more positive, but uneven p orbitals, which aren't counted, often outweigh it.", "The isomer shift is against a source in Pt, from the density at the nucleus by a straight line that is fitted to the measured shifts of 12 sites. It misses those by nearly a fifth of their range, so the shift isn't given as a value."]}, "run_times": {"this_property": ["r²SCAN single point with electric field gradients (20 atoms, 288 k-points): 2.0 min on 16 vCPUs (Intel Xeon).", "r²SCAN single point with electric field gradients on a coarser k-mesh as a check (20 atoms, 144 k-points): 82 s on 4 vCPUs (Intel Xeon).", "r²SCAN single point (20 atoms, 144 k-points): 64 s on 16 vCPUs (Intel Xeon).", "Together these used 55 vCPU-minutes."]}}